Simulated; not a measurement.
{"formula": "Zn2SiO4", "space_group": "R-3", "property": "Seebeck coefficient against doping and temperature", "of": {"carriers": "electrons"}, "method": {"name": "Boltzmann equation at a constant relaxation time, on HSE06's bands with spin–orbit coupling, as our own script fitted them to its levels and r²SCAN's", "program": "The DFT code and BoltzTraP2 26.3.1"}, "notes": ["BoltzTraP2 interpolated the bands from 73 k-points that symmetry leaves distinct, and misses further points near the edges by about 2 meV.", "Each mass is that of one parabolic band with as many electrons and the same conductivity or Seebeck coefficient.", "The values without an axis are for grains of all orientations side by side.", "While one sign of carrier conducts, the coefficient depends on how the relaxation time changes with energy, and not on its length. The second set of values has scattering in proportion to the density of states, which in doped crystals missed measurements by more, nearly always falling short, and sometimes had the wrong sign.", "The highest power factor is sought among the dopings of 10¹⁷ to 10²¹ per cm³ that give the coefficient the carriers' own sign, and leave the Fermi level within 0.5 eV of the gap.", "Doping only moves the Fermi level in the static crystal's bands, which is crude at 10²¹ per cm³. Phonon drag and polarons are left out, and whether the crystal can be so doped or so heated isn't calculated.", "The remaining notes are on the crystal's structure and ground state.", "The gap in r²SCAN is typically 20 to 30% too narrow, by our tests."], "caution": "Some of these results are doubtful; see the notes after them.", "values": {"net_doping_per_cm3": [1e+18, 1e+19, 1e+20, 1e+21], "seebeck_coefficient_microvolt_per_K": {"300 K": [-375, -187, -56, null], "600 K": [-465, -270, -104, null], "900 K": [-518, -322, -143, null]}, "seebeck_coefficient_with_scattering_by_density_of_states_microvolt_per_K": {"300 K": [-326, -146, -36, null], "600 K": [-417, -225, -71, null], "900 K": [-469, -274, -102, null]}, "seebeck_coefficient_by_axis_microvolt_per_K": {"a": {"300 K": [-375, -187, -56, null], "600 K": [-465, -270, -104, null], "900 K": [-518, -322, -142, null]}, "c": {"300 K": [-375, -187, -56, null], "600 K": [-465, -270, -104, null], "900 K": [-518, -322, -143, null]}}, "conductivity_over_relaxation_time_1e18_per_ohm_m_s": {"300 K": [0.07, 0.69, 6.7, null], "600 K": [0.068, 0.68, 6.6, null], "900 K": [0.067, 0.66, 6.4, null]}, "conductivity_over_relaxation_time_by_axis_1e18_per_ohm_m_s": {"a": {"300 K": [0.068, 0.68, 6.5, null], "600 K": [0.067, 0.66, 6.4, null], "900 K": [0.065, 0.65, 6.3, null]}, "c": {"300 K": [0.073, 0.73, 7.0, null], "600 K": [0.072, 0.71, 6.9, null], "900 K": [0.07, 0.7, 6.8, null]}}, "fermi_level_above_the_conduction_band_bottom_eV": {"300 K": [-0.05, 0.03, 0.19, null], "600 K": [-0.15, -0.02, 0.18, null], "900 K": [-0.27, -0.09, 0.16, null]}, "conductivity_mass_in_electron_masses": {"300 K": [0.4, 0.41, 0.42, null], "600 K": [0.41, 0.41, 0.43, null], "900 K": [0.42, 0.42, 0.44, null]}, "seebeck_mass_in_electron_masses": {"300 K": [0.4, 0.4, 0.41, null], "600 K": [0.4, 0.4, 0.4, null], "900 K": [0.4, 0.4, 0.41, null]}, "highest_power_factor_over_relaxation_time_1e10_W_per_m_K2_s": {"300 K": 2.6, "600 K": 7.3, "900 K": 13}, "doping_at_that_power_factor_per_cm3": {"300 K": 2e+19, "600 K": 6e+19, "900 K": 1e+20}, "seebeck_coefficient_at_that_power_factor_microvolt_per_K": {"300 K": -130, "600 K": -134, "900 K": -135}, "gap_of_these_bands_eV": 4.83}, "structure": {"cell": {"a": 13.942, "c": 9.289}, "sites": [["Zn", "18f", 0.0171, 0.2094, 0.0844], ["Zn", "18f", 0.0222, 0.2145, 0.4183], ["Si", "18f", 0.0155, 0.2114, 0.7504], ["O", "18f", 0.0036, 0.3219, 0.7488], ["O", "18f", 0.077, 0.2057, 0.8965], ["O", "18f", 0.082, 0.2079, 0.6068], ["O", "18f", 0.105, 0.2156, 0.25]], "relaxed_in": "r²SCAN", "starting_structure": "a measured one from the Crystallography Open Database"}, "ground_state": {"method": "r²SCAN", "program": "dft", "energy_above_hull_meV_per_atom": 0, "magnetic_order": "none"}, "notes_on_the_results": {"notes": ["The bands are r²SCAN's, corrected by a fit to HSE06's own levels at 34 k-points. Near the edges the fit misses a point that is left out of it by about 3 meV, on average.", "The bands have a gap of 4.83 eV, against a gap of 3.49 eV in r²SCAN with spin–orbit coupling.", "Within 0.3 eV of their bottom, the conduction bands have minima at Γ (one valley).", "A null Seebeck coefficient at one doping is where the Fermi level would lie over 0.5 eV beyond the gap, which wasn't calculated."], "on_the_method": {"known_error": "In our only tests with gaps over 1 eV in r²SCAN, on three oxides and TiCoSb, whose gaps reach 2.2 eV, it fell short of all 14 measured coefficients, typically by a third."}}, "run_times": {"this_property": ["r²SCAN+SOC single point with band energies, 4 runs (42 atoms, 3×3×3 k-mesh): from 24 s (bands at 4 k-points) to 72 s (bands at 47 k-points) on 16 vCPUs (AMD EPYC), summing to 3.4 min.", "Gaussian-process model of a hybrid's correction to the bands, 3 runs: 1 s each on 4 vCPUs (AMD EPYC), summing to 3 s.", "HSE06+SOC single point with band energies, 5 runs (42 atoms, 2×2×2 k-mesh, bands at 6 k-points, light settings): 2.8 to 3.2 min each on 32 vCPUs (AMD EPYC), summing to 15 min.", "BoltzTraP2, band interpolation and Boltzmann transport (42 atoms, 24 bands, 73 irreducible k-points): 5 s on 4 vCPUs (AMD EPYC).", "BoltzTraP2, band interpolation and search for valleys (42 atoms, 24 bands, 73 irreducible k-points): 2 s on 4 vCPUs (AMD EPYC).", "Together these used 9.0 vCPU-hours."]}}